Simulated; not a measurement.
{"formula": "Ca2LaIrO6", "space_group": "P2_1/c", "property": "magnetic moments under pressure", "method": {"name": "r²SCAN, from cells of slightly less and more volume with the shape and atoms relaxed, at 0 K", "program": "dft", "known_error": "In our tests of r²SCAN on three strongly magnetic metals, the net moment's fall with pressure was within 12% of the measured one in two of them, but three times too small in YFe₂, and in 29 crystals whose d ln m/d ln V was 1 or more, another meta-GGA found no magnetic order in half, and typically differed by a factor of two in the rest."}, "notes": ["The values leave out spin–orbit coupling.", "The remaining notes are on the crystal's structure and ground state.", "Without a U, r²SCAN can turn an insulating oxide or halide with moments into a metal.", "The magnetic orders were compared without spin–orbit coupling, which is strong on Ir, and can change which is lowest.", "r²SCAN can give a metal moments that are too large, or that the real one lacks, and can choose the wrong order."], "caution": "The crystal's structure or ground state is in some doubt; see the notes after the results.", "values": {"log_moment_slope_with_log_volume": 0.05, "hydrostatic_bulk_modulus_GPa": 128}, "structure": {"cell": {"a": 5.609, "b": 5.961, "c": 9.98, "beta": 124.78}, "sites": [["Ca", "4e", 0.244, 0.0519, 0.7341], ["La", "2a", 0, 0, 0], ["Ir", "2d", 0.5, 0, 0.5], ["O", "4e", 0.1558, 0.0732, 0.2744], ["O", "4e", 0.2511, 0.6705, 0.0464], ["O", "4e", 0.4235, 0.2302, 0.0785]], "relaxed_in": "r²SCAN", "starting_structure": "a guess, made by putting other elements into a known structure and scaling its cell"}, "ground_state": {"method": "r²SCAN", "program": "dft", "energy_above_hull_meV_per_atom": 91, "magnetic_order": "ferromagnetic", "kind_of_order_is_decided_in_this_method": false}, "notes_on_the_results": {"notes": ["With 2% less and more volume (steps of 0.02 in ln V), and the shape and atoms relaxed, in the same magnetic order, the pressure changes by +2.68 and −2.44 GPa, which is a bulk modulus of 128 GPa. Each 1% of volume changes a by 0.28%, b by 0.30% and c by 0.38%, and the angles too.", "The integral of the spin density's size, which is 0.21 μB per atom, changes by −0.10% when squeezed and by +0.09% when stretched, so d ln m/d ln V is 0.05. The net moment doesn't change.", "The remaining notes are on the crystal's structure and ground state.", "The crystal's relaxation moved far from the starting structure.", "The magnetic order is undecided, since the lowest states are too close to rank with confidence.", "The gap depends on the order: in r²SCAN and on the same k-points, another state, with opposed spins and no net moment, has a gap of 0.41 eV.", "Spin–orbit coupling takes the ground state's density of states at the Fermi level from 0.06 to 0.11 per eV per atom.", "By the formula's charges, its Ir has four 5d electrons, and in an octahedron spin–orbit coupling usually leaves such an ion with no moment (J = 0). So the real crystal may well have no moments on Ir, and no order of them. In our tests K₂OsBr₆ and Ba₂YIrO₆ kept their moments even with the coupling, though both are really non-magnetic (Warzanowski et al., doi:10.1103/PhysRevB.108.125120, 2023; and Hammerath et al., arXiv:1707.06027, 2017)."]}, "run_times": {"this_property": ["r²SCAN relaxation in a fixed cell, 7 runs (20 atoms, 336 k-points, spin-polarised): from 69 s (3 steps) to 2.1 min (6 steps) on 16 vCPUs (AMD EPYC), summing to 11 min."]}}